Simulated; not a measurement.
{"formula": "C26H26O8", "space_group": "P-1", "property": "Bader charges", "method": {"name": "r²SCAN+rVV10, with Bader's analysis of the density", "program": "our DFT code", "known_error": "In our tests on over 100 crystals, our DFT code's and VASP's mean charges of an element differed by 0.01 e in the median, and by about 0.3 e at most, in perchlorates, where our DFT code's match a calculation with all the electrons."}, "notes": ["Sites are numbered by element in the order of the structure's list, and are given only where an element's atoms differ by 0.05 e or more.", "A Bader charge is not an oxidation state: in a salt it's usually smaller, and in an alloy it also counts how the atoms share the space.", "Our own script averages the atoms' charges, and gives any maximum of the density on a bond between two like atoms of a non-metal or metalloid to those atoms.", "The remaining notes are on the crystal's structure and ground state.", "In a crystal of molecules, the gap in r²SCAN+rVV10 was typically 35 to 45% narrower than by G₀W₀ in our tests."], "values": {"mean_charges_e": {"C": 0.22, "H": 0.15, "O": -1.21}, "charges_of_unlike_sites_e": {"C1": -0.01, "C2": 1.73, "C3": -0.01, "C4": -0.03, "C5": -0.05, "C6": -0.02, "C7": 0.47, "C8": -0.03, "C9": 1.03, "C10": -0.03, "C11": -0.04, "C12": -0.05, "C13": -0.03, "H1": 0.66, "H2": 0.64, "H3": 0.06, "H4": 0.06, "H5": 0.07, "H6": 0.02, "H7": 0.1, "H8": 0.03, "H9": 0.1, "H10": 0.03, "H11": 0.03, "H12": 0.09, "H13": 0.04, "O1": -1.24, "O2": -1.18, "O3": -1.25, "O4": -1.18}, "mean_basin_volumes_Å3": {"C": 9.9, "H": 5.5, "O": 16.6}}, "structure": {"cell": {"a": 5.835, "b": 8.534, "c": 10.96, "alpha": 94.16, "beta": 97.11, "gamma": 94.29}, "sites": [["C", "2i", 0.0199, 0.0421, 0.1267], ["C", "2i", 0.0254, 0.0758, 0.2627], ["C", "2i", 0.1485, 0.8981, 0.9542], ["C", "2i", 0.1714, 0.9402, 0.0804], ["C", "2i", 0.2398, 0.6076, 0.1228], ["C", "2i", 0.2767, 0.4506, 0.1353], ["C", "2i", 0.2782, 0.6541, 0.4702], ["C", "2i", 0.3276, 0.4736, 0.7759], ["C", "2i", 0.379, 0.8937, 0.1603], ["C", "2i", 0.3642, 0.3164, 0.7868], ["C", "2i", 0.4186, 0.7253, 0.1629], ["C", "2i", 0.492, 0.4097, 0.1866], ["C", "2i", 0.4878, 0.7711, 0.5043], ["H", "2i", 0.0412, 0.7701, 0.6112], ["H", "2i", 0.0666, 0.8202, 0.4317], ["H", "2i", 0.07, 0.6393, 0.0861], ["H", "2i", 0.136, 0.3601, 0.1083], ["H", "2i", 0.1597, 0.5059, 0.7366], ["H", "2i", 0.2732, 0.598, 0.3768], ["H", "2i", 0.2681, 0.8221, 0.9173], ["H", "2i", 0.2763, 0.5608, 0.5333], ["H", "2i", 0.2279, 0.2241, 0.7547], ["H", "2i", 0.3537, 0.2886, 0.4982], ["H", "2i", 0.4899, 0.8624, 0.4395], ["H", "2i", 0.5175, 0.287, 0.1997], ["H", "2i", 0.489, 0.8283, 0.5968], ["O", "2i", 0.035, 0.7841, 0.7053], ["O", "2i", 0.0644, 0.727, 0.4783], ["O", "2i", 0.0794, 0.9777, 0.3346], ["O", "2i", 0.4847, 0.0021, 0.7836]], "relaxed_in": "r²SCAN+rVV10", "starting_structure": "a measured one from the Crystallography Open Database"}, "ground_state": {"method": "r²SCAN+rVV10", "program": "our DFT code", "energy_above_hull_meV_per_atom": 181, "magnetic_order": "none"}, "notes_on_the_results": {"notes": ["The remaining notes are on the crystal's structure and ground state.", "Its volume ends 9% smaller than in the measured structure from which it began. The calculation leaves out thermal and zero-point expansion."]}, "run_times": {"this_property": ["Our DFT code, r²SCAN+rVV10 single point with Bader charges (60 atoms, 84 k-points): 40 s on 16 vCPUs (AMD EPYC)."]}}